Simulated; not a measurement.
{"material": "amorphous SiO₂/largely crystalline HfO₂ with an oxide layer of P, at 3.6×10¹⁴ cations/cm²", "family": "thinner and thicker dipole layers between amorphous silica and largely crystalline hafnia", "design": {"dopant": "P", "codopant": null, "share": 50, "cations": 4}, "added_cations_1e14_per_cm2": {"P": 3.63}, "method": "Learned potentials made this structure. NEP89 quenched the two films, and PET-MAD relaxed them, and then, with every mass set to 25 u, melted the middle of the stack at 5000 K, held it at 3200 K for 4.5 ps, cooled it to 1400 K in 9 ps and then to 100 K, and relaxed it. r²SCAN at 500 eV (PAW, Γ point, dipole correction) then relaxed it for up to 12 steps, towards 0.12 eV/Å. Atoms tagged 0 stayed where the potentials put them, and those tagged 2 moved as one body. The undoped stacks' and crystalline oxides' values were calculated beforehand in the DFT code, with the same PAW files. A threshold shift is the vacuum step of a blank, which is the same stack with a layer of HfO₂, less this stack's. In trials with P alone, at eight cations a cell, no chain of bonds joined the silica to the hafnia in 3 of 16 cells. The shift of such a cell is that of two separate faces with the oxide between them, and not of a bonded gate stack. The blank's layer has as many cations as this one. What HSE06 adds to the blank is taken from a blank with eight. No cell was tested for whether bonds still join the silica to the hafnia.", "check_against_measurements": "At this dose the method failed its check. With La, Al and Y, mean shifts from the blank were 0.165 V off, where predicting no shift gives 0.166, though the three came out in the measured order. From the stack with no layer, which wasn't the check's zero, they were 0.05 V off. The measured values were interpolated or scaled from other doses, and the other elements and quantities are unchecked at this one. No measured shift was compared for P.", "limits": "There is no silicon channel, gate metal or fixed charge, and the layer was put at the interface by hand. The potentials have no explicit long-range electrostatics. PET-MAD's energies favour large dipoles more than r²SCAN's do, so it probably exaggerates differences between layers. The slab's free faces can set its gap. The melt's height is fixed by an assumed volume for each oxide, which the added thickness mostly repeats.", "note": "This is one small glass. Its step scatters from glass to glass by 0.6 to 1.2 V, depending on the layer, so only the mean of many is a prediction. A state's shares are as the DFT code divides it among the atoms, and another division would give other shares.", "zero_of_the_shifts": "The blank only adds HfO₂ to HfO₂, which should shift nothing, yet its vacuum step lies 0.21 ± 0.05 V from that of the stack with no layer, for an unknown cause. So the zero of these shifts is unsure by about that much, and those from the blank were mostly more negative than the measured ones.", "threshold_shift_of_all_cells_V": {"mean": -0.43, "standard_error": 0.091, "cells": 123, "mean_from_the_stack_with_no_layer": -0.207}, "r2SCAN": {"vacuum_step_hafnia_less_silica_eV": -0.937, "slab_gap_eV": 3.947, "highest_filled_state_shares": {"O": 0.95, "Si": 0.0, "Hf": 0.05, "P": 0.0}, "lowest_empty_state_shares": {"O": 0.41, "Si": 0.0, "Hf": 0.59, "P": 0.0}, "threshold_shift_V": -1.143, "largest_force_left_eV_per_angstrom": 0.094, "dopants": {"P": {"effective_coordination_number": 3.92, "oxygen_bond_angstrom": 1.537, "share_of_its_oxygens_on_Si": 0.31, "share_of_its_oxygens_on_Hf": 0.62}}, "Si_O_Si_bridges": 43, "oxygens_on_one_Si": 10, "O_O_bonds": 0}, "structure_from_the_learned_potentials": {"cell_angstrom": [10.5, 10.5, 29.0], "elements": "O O O O O Si O Si O O O O Si O Si O Si O Si O O O O Si O Si Si Si O Si O O O Si O Si Si O Si Si O O Si O O Si O Si O O O O O O O Si Si O O O O Si O O O O O O Si O O Si O Hf O O O O Hf Hf O O Hf O O Hf O O Hf O Hf O O O O O Hf O Hf O O O O O O O Hf O O O Hf Hf Hf O O Hf O Hf Hf O O O Hf Hf Hf O O O O O O Hf Hf Hf O O Hf O O O O O O Hf P O O O O O O O O P O P O P", "tags": "00010111010101100110000000010110111000000010110111001100010111111011110112222121121122112121222212112222122121122112121222111122211211121111121211111111111111", "positions_angstrom": [[1.98, 3.914, 8.16], [7.871, 2.614, 8.278], [5.545, 5.747, 6.782], [6.38, 6.66, 12.347], [4.013, 0.08, 6.202], [2.603, 2.078, 11.569], [3.7, 7.142, 8.971], [0.415, 3.261, 13.094], [9.98, 6.447, 5.4], [9.992, 2.091, 12.516], [4.756, 4.007, 8.55], [2.957, 0.248, 15.243], [0.583, 4.335, 8.89], [5.013, 8.305, 10.781], [3.594, 8.606, 11.525], [0.914, 9.46, 9.14], [7.845, 2.907, 6.663], [1.813, 3.293, 12.278], [2.003, 0.046, 9.705], [8.814, 4.104, 6.142], [8.344, 1.584, 5.828], [6.611, 7.559, 8.459], [1.002, 4.284, 5.747], [5.262, 9.753, 6.818], [1.362, 9.98, 6.626], [8.335, 0.04, 6.35], [10.143, 5.045, 6.241], [8.847, 1.053, 12.039], [5.351, 8.254, 6.195], [6.106, 5.029, 12.417], [9.427, 10.125, 12.576], [2.798, 0.661, 8.454], [10.15, 4.64, 12.732], [3.756, 0.066, 13.782], [3.123, 1.162, 12.798], [9.176, 7.733, 6.039], [5.084, 4.227, 6.98], [10.095, 8.07, 7.336], [2.203, 3.553, 6.572], [0.196, 9.522, 7.691], [6.27, 3.27, 6.412], [4.989, 9.603, 8.405], [9.019, 9.222, 13.831], [9.394, 0.018, 7.605], [8.714, 1.218, 10.422], [4.527, 3.953, 10.14], [2.123, 1.965, 6.267], [2.682, 6.325, 10.088], [8.63, 6.283, 11.365], [5.873, 4.287, 11.001], [6.756, 10.362, 6.689], [8.835, 9.25, 5.421], [2.552, 7.374, 11.339], [3.722, 9.102, 13.071], [10.26, 2.956, 9.063], [2.582, 0.539, 6.854], [6.294, 7.138, 6.912], [3.024, 9.834, 10.685], [7.734, 7.048, 6.231], [3.593, 5.138, 10.641], [8.556, 3.842, 10.632], [8.768, 4.754, 11.935], [7.529, 4.477, 12.956], [3.861, 2.573, 10.677], [0.682, 3.06, 14.689], [10.331, 5.324, 7.843], [1.525, 1.295, 10.629], [1.223, 5.546, 9.881], [8.782, 2.608, 9.607], [7.423, 1.322, 12.722], [3.7, 4.014, 6.164], [5.11, 8.13, 9.166], [9.31, 9.465, 17.058], [1.804, 7.303, 22.072], [5.302, 0.62, 23.6], [0.054, 0.934, 21.773], [5.301, 3.428, 23.537], [6.382, 1.016, 16.792], [8.805, 2.053, 22.067], [7.357, 8.792, 16.545], [1.14, 8.802, 17.041], [1.802, 0.621, 23.595], [3.71, 2.789, 19.211], [7.231, 9.842, 18.565], [5.305, 8.681, 23.546], [5.305, 7.304, 22.076], [4.041, 10.046, 18.492], [10.15, 5.381, 15.68], [3.555, 9.969, 23.171], [0.275, 10.36, 19.074], [0.056, 9.971, 23.169], [8.569, 2.475, 14.982], [3.553, 0.935, 21.779], [8.804, 5.868, 23.597], [5.299, 5.867, 23.599], [7.058, 8.712, 21.594], [2.001, 2.056, 15.913], [0.054, 6.187, 21.777], [0.07, 8.385, 18.963], [6.734, 7.22, 17.87], [1.802, 5.867, 23.593], [3.553, 6.188, 21.777], [1.8, 3.428, 23.532], [7.053, 6.188, 21.784], [3.472, 1.94, 17.357], [3.547, 3.457, 21.582], [0.051, 4.717, 23.162], [5.212, 7.427, 19.948], [0.053, 8.708, 21.591], [1.705, 7.694, 19.835], [0.028, 1.744, 19.078], [3.55, 4.717, 23.163], [5.302, 2.053, 22.07], [8.81, 2.175, 17.71], [3.59, 7.26, 17.798], [7.055, 9.97, 23.175], [5.492, 1.988, 19.663], [1.802, 2.052, 22.064], [7.06, 8.195, 19.595], [1.807, 8.679, 23.541], [8.802, 3.429, 23.536], [0.049, 3.458, 21.579], [3.517, 8.418, 19.391], [9.588, 3.431, 16.271], [5.027, 6.058, 17.654], [8.735, 1.701, 20.022], [7.052, 3.462, 21.584], [7.054, 0.938, 21.786], [8.805, 8.68, 23.549], [4.87, 5.266, 15.826], [5.447, 8.91, 16.212], [7.052, 4.718, 23.168], [7.234, 1.384, 18.714], [4.568, 0.11, 16.659], [0.793, 2.815, 17.362], [8.808, 0.622, 23.596], [6.979, 1.433, 14.641], [1.864, 2.221, 19.866], [4.331, 4.545, 18.671], [5.193, 0.431, 14.382], [8.348, 4.913, 17.152], [3.562, 8.711, 21.59], [8.882, 7.648, 19.928], [8.805, 7.307, 22.077], [9.187, 6.12, 16.623], [3.357, 3.413, 14.997], [4.848, 4.722, 13.418], [0.496, 0.566, 16.055], [10.343, 8.994, 14.803], [5.85, 3.115, 15.01], [7.869, 9.892, 14.796], [8.434, 7.792, 13.296], [9.939, 6.819, 17.748], [0.132, 9.599, 16.242], [7.574, 8.579, 11.049], [7.722, 7.434, 11.927], [8.306, 7.143, 15.859], [4.708, 4.085, 14.857]]}, "structure_after_r2SCAN": {"cell_angstrom": [10.5, 10.5, 29.0], "elements": "O O O O O Si O Si O O O O Si O Si O Si O Si O O O O Si O Si Si Si O Si O O O Si O Si Si O Si Si O O Si O O Si O Si O O O O O O O Si Si O O O O Si O O O O O O Si O O Si O Hf O O O O Hf Hf O O Hf O O Hf O O Hf O Hf O O O O O Hf O Hf O O O O O O O Hf O O O Hf Hf Hf O O Hf O Hf Hf O O O Hf Hf Hf O O O O O O Hf Hf Hf O O Hf O O O O O O Hf P O O O O O O O O P O P O P", "tags": "00010111010101100110000000010110111000000010110111001100010111111011110112222121121122112121222212112222122121122112121222111122211211121111121211111111111111", "positions_angstrom": [[1.98, 3.914, 8.16], [7.871, 2.614, 8.278], [5.545, 5.747, 6.782], [6.48, 6.602, 12.375], [4.013, 0.08, 6.202], [2.708, 2.019, 11.577], [3.706, 7.123, 8.965], [0.497, 3.102, 13.093], [9.98, 6.447, 5.4], [10.121, 1.917, 12.474], [4.756, 4.007, 8.55], [3.072, 0.106, 15.203], [0.583, 4.335, 8.89], [5.063, 8.247, 10.778], [3.625, 8.539, 11.493], [0.914, 9.46, 9.14], [7.845, 2.907, 6.663], [1.907, 3.213, 12.304], [2.035, 0.008, 9.704], [8.814, 4.104, 6.142], [8.344, 1.584, 5.828], [6.611, 7.559, 8.459], [1.002, 4.284, 5.747], [5.262, 9.753, 6.818], [1.362, 9.98, 6.626], [8.335, 0.04, 6.35], [10.143, 5.045, 6.241], [8.986, 0.888, 11.959], [5.351, 8.254, 6.195], [6.152, 4.985, 12.45], [9.576, 9.961, 12.491], [2.798, 0.661, 8.454], [10.177, 4.456, 12.75], [3.857, -0.046, 13.747], [3.291, 1.099, 12.778], [9.176, 7.733, 6.039], [5.084, 4.227, 6.98], [10.095, 8.07, 7.336], [2.203, 3.553, 6.572], [0.196, 9.522, 7.691], [6.27, 3.27, 6.412], [4.989, 9.603, 8.405], [9.189, 9.066, 13.761], [9.394, 0.018, 7.605], [8.846, 1.069, 10.339], [4.56, 3.939, 10.145], [2.123, 1.965, 6.267], [2.69, 6.287, 10.077], [8.67, 6.082, 11.324], [5.894, 4.304, 11.008], [6.756, 10.362, 6.689], [8.835, 9.25, 5.421], [2.567, 7.325, 11.327], [3.73, 9.005, 13.038], [10.26, 2.956, 9.063], [2.582, 0.539, 6.854], [6.294, 7.138, 6.912], [3.078, 9.757, 10.625], [7.734, 7.048, 6.231], [3.584, 5.092, 10.633], [8.518, 3.617, 10.718], [8.788, 4.578, 11.969], [7.548, 4.377, 13.0], [3.944, 2.535, 10.67], [0.778, 2.83, 14.673], [10.331, 5.324, 7.843], [1.605, 1.243, 10.661], [1.22, 5.53, 9.883], [8.807, 2.502, 9.592], [7.565, 1.142, 12.654], [3.7, 4.014, 6.164], [5.118, 8.116, 9.158], [9.433, 9.254, 16.99], [1.959, 6.849, 22.003], [5.457, 0.166, 23.53], [0.209, 0.479, 21.704], [5.456, 2.973, 23.468], [6.517, 0.772, 16.739], [8.96, 1.599, 21.998], [7.492, 8.567, 16.466], [1.271, 8.543, 16.974], [1.957, 0.166, 23.526], [3.87, 2.474, 19.231], [7.375, 9.569, 18.514], [5.46, 8.226, 23.477], [5.46, 6.85, 22.007], [4.159, 9.708, 18.426], [10.273, 5.142, 15.604], [3.71, 9.515, 23.102], [0.439, 10.04, 19.033], [0.21, 9.517, 23.1], [8.653, 2.273, 14.984], [3.708, 0.48, 21.71], [8.959, 5.414, 23.528], [5.454, 5.412, 23.53], [7.213, 8.258, 21.525], [2.146, 1.897, 15.926], [0.208, 5.732, 21.708], [0.223, 8.072, 18.929], [6.926, 6.974, 17.782], [1.957, 5.413, 23.524], [3.708, 5.733, 21.708], [1.955, 2.973, 23.463], [7.208, 5.734, 21.715], [3.627, 1.691, 17.341], [3.702, 3.003, 21.513], [0.206, 4.262, 23.093], [5.388, 7.034, 19.85], [0.208, 8.253, 21.522], [1.862, 7.33, 19.751], [0.179, 1.434, 19.024], [3.705, 4.263, 23.094], [5.457, 1.598, 22.001], [8.933, 1.992, 17.716], [3.772, 6.904, 17.74], [7.21, 9.516, 23.106], [5.623, 1.605, 19.646], [1.957, 1.598, 21.994], [7.23, 7.908, 19.514], [1.962, 8.224, 23.472], [8.957, 2.974, 23.467], [0.204, 3.004, 21.51], [3.67, 8.062, 19.314], [9.711, 3.207, 16.258], [5.25, 5.75, 17.737], [8.891, 1.241, 19.961], [7.207, 3.007, 21.515], [7.209, 0.484, 21.717], [8.96, 8.225, 23.48], [5.148, 4.963, 15.907], [5.588, 8.695, 16.149], [7.207, 4.264, 23.099], [7.373, 1.103, 18.657], [4.686, -0.129, 16.617], [0.934, 2.617, 17.361], [8.963, 0.167, 23.528], [7.094, 1.213, 14.564], [2.019, 1.827, 19.819], [4.553, 4.219, 18.74], [5.32, 0.193, 14.333], [8.455, 4.712, 17.074], [3.717, 8.256, 21.52], [9.028, 7.305, 19.86], [8.96, 6.852, 22.008], [9.31, 5.898, 16.523], [3.438, 3.322, 15.036], [4.904, 4.684, 13.464], [0.655, 0.368, 16.125], [10.51, 8.871, 14.74], [5.885, 2.849, 14.798], [8.016, 9.701, 14.716], [8.631, 7.634, 13.209], [10.07, 6.588, 17.646], [0.276, 9.394, 16.22], [7.696, 8.416, 10.978], [7.843, 7.292, 11.882], [8.456, 6.932, 15.746], [4.821, 3.914, 14.842]]}, "run_times": ["melt and quench of 2 cells with the learned potential PET-MAD, 64 runs (158 atoms): 2,179 to 6,415 s each on 4 vCPUs (AMD EPYC, Intel Xeon).", "r²SCAN relaxation, 128 runs (158 atoms): 103 to 735 s each on 16 vCPUs (AMD EPYC, Intel Xeon).", "HSE06 single point, 4 runs (158 atoms): 361 to 470 s each on 16 vCPUs (AMD EPYC)."]}